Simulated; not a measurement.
{"formula": "Ba4NiRh2Zn", "space_group": "P-6m2", "property": "core-level shift in X-ray photoemission", "of": {"line": "Rh 3d", "reference": "rhodium, in space group 225"}, "method": {"name": "r²SCAN without spin–orbit coupling, with a core electron lifted to the Fermi level on one atom in a supercell of 144 atoms, and the valence electrons relaxed (ΔSCF). Our own script subtracts the reference crystal's result", "program": "VASP 6.6.1", "known_error": "Our only tests on magnets were ten lines of Fe, Co, Ni, NiO, Co₃Sn₂S₂, CuBi₂O₄ and VN (to which r²SCAN gives moments), of which divalent Cu's lay 1.5 eV below the measured one, and the others from 0.7 below to 0.4 above, while in ionic oxides without moments most lines were about 1 eV too high."}, "notes": ["The sites of Rh are numbered as the structure lists them, and a value without a site is the mean over its atoms.", "A positive shift is a higher binding energy than the reference's. The initial-state part is from the level's depth in the ground state, and the screening part is positive where the hole is screened less well than in the reference. Satellites, vibrations and surfaces are left out.", "The level's depth is from the crystal's own cell, and the screening part from two runs of the supercell with the same settings, with the hole and without. There the hole's atom is a species of its own, and the others may have softer PAW files.", "The reference was calculated at its measured structure."], "caution": "The crystal's structure or ground state is in some doubt; see the notes after the results.", "values": {"binding_energy_from_the_fermi_level_eV": 306.35, "binding_energy_shift_eV": -0.85, "initial_state_part_eV": -1.19, "screening_part_eV": 0.34, "binding_energy_from_the_fermi_level_by_site_eV": {"Rh1": 306.29, "Rh2": 306.41}, "binding_energy_shift_by_site_eV": {"Rh1": -0.91, "Rh2": -0.79}, "initial_state_part_by_site_eV": {"Rh1": -1.21, "Rh2": -1.17}, "screening_part_by_site_eV": {"Rh1": 0.3, "Rh2": 0.38}, "counted_from": "the Fermi level", "reference_counted_from": "the Fermi level"}, "structure": {"cell": {"a": 4.343, "c": 16.906}, "sites": [["Ba", "2g", 0, 0, 0.3736], ["Ba", "2h", "1/3", "2/3", 0.1189], ["Ni", "1a", 0, 0, 0], ["Rh", "1e", "2/3", "1/3", 0], ["Rh", "1f", "2/3", "1/3", 0.5], ["Zn", "1d", "1/3", "2/3", 0.5]], "relaxed_in": "r²SCAN+rVV10", "starting_structure": "a calculated one from the Open Quantum Materials Database"}, "ground_state": {"method": "r²SCAN+rVV10", "program": "our DFT code", "energy_above_hull_meV_per_atom": 12, "magnetic_order": "antiferromagnetic"}, "notes_on_the_results": {"notes": ["The spins were started in the crystal's antiferromagnetic order. The reference, rhodium, is calculated with no moments allowed, so any shift includes what the moments themselves do.", "The remaining notes are on the crystal's structure and ground state.", "DFT often gives a metal weak moments that the real one lacks, so this one's may not be real."]}, "run_times": {"this_property": ["VASP, r²SCAN ground state with its core levels, 2 runs: 19 s (1 atom, 25×25×25 k-mesh) and 37 min (16 atoms, 288 k-points, spin-polarised) on 16 vCPUs (AMD EPYC).", "VASP, r²SCAN ΔSCF core-level binding energy from a ground state and a core-hole run, 3 runs: from 7.0 min (27 atoms, 4×4×4 k-mesh) to 6.2 h (144 atoms, 9 k-points, spin-polarised) on 16 vCPUs, summing to 11 h.", "Together these used 189 vCPU-hours.", "Its runs, timed or not, include those on its reference."]}}